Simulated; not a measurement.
{"formula": "K2LiInAs2", "space_group": "Cmce", "property": "point defect", "of": {"defect": "Ba on K's site", "site": ["K", "8f", 0, 0.1741, 0.7263]}, "method": {"name": "r²SCAN+rVV10 supercell at one k-point, searched from several starting structures in PBEsol, corrected for its size, and set against HSE06's band edges", "program": "VASP 6.6.1, with our DFT code for the band edges and the permittivity, and pydefect 0.10.1 for the correction"}, "notes": ["Charges from +1 to −1 were calculated, in a supercell of 48 atoms whose images lie 11.9 Å apart. There, at one mean-value k-point, away from Γ, VASP relaxed eleven defect structures with PBEsol, and then, with r²SCAN+rVV10, the best at each charge that the defect held. A relaxation stops, often at its first step in the second functional, once it is predicted to gain under 4 meV more in the first or 8 meV in the second, and that gain is counted. One that runs out of steps may have up to 50 meV left. The size correction (after Kumagai and Oba) uses a static permittivity of 9.0 to 14.0 by axis. Of two sites it is on the one that is lowest at a charge of +1, by 0.09 eV in PBEsol. Its other charges were started only there, and on another site its levels may differ.", "Only the nearest neighbours are listed, so longer bonds may be left out.", "The remaining notes are on the crystal's structure and ground state.", "The gap in r²SCAN+rVV10 is typically 20 to 30% too narrow, by our tests."], "caution": "Some of these results are doubtful; see the notes after them.", "values": {"host_band_gap_eV": 1.42, "stable_charges": [1, 0], "transition_levels": [{"charges": "+1/0", "above_valence_band_eV": 1.4, "below_conduction_band_eV": 0.02, "kind": "shallow donor"}], "formation_energy_with_fermi_level_at_valence_band_top_eV": {"+1": -0.54, "0": 0.86}, "formation_energy_with_fermi_level_in_mid_gap_eV": 0.17, "growth_for_these_energies": {"favours_the_defect": "most", "chemical_potentials_from_elements_at_0_K_eV": {"Ba": -1.56, "K": -0.43}, "in_equilibrium_with": ["solid BaInAs from OQMD", "solid LiBaAs (structure by analogy)"]}}, "structure": {"cell": {"a": 12.818, "b": 15.461, "c": 6.367}, "sites": [["K", "8e", 0.25, 0.1766, 0.25], ["K", "8f", 0, 0.1741, 0.7263], ["Li", "8d", 0.3805, 0, 0], ["In", "8d", 0.1319, 0, 0], ["As", "8e", 0.25, 0.3987, 0.25], ["As", "8f", 0, 0.0984, 0.2312]], "relaxed_in": "r²SCAN+rVV10", "starting_structure": "a measured one from the Crystallography Open Database"}, "ground_state": {"method": "r²SCAN+rVV10", "program": "our DFT code", "energy_above_hull_meV_per_atom": 0, "magnetic_order": "none"}, "notes_on_the_results": {"notes": ["Aligned by the mean electrostatic potential, HSE06's valence-band top lies 0.18 eV below r²SCAN+rVV10's, and its conduction-band bottom 0.08 eV above r²SCAN+rVV10's, whose gap is 1.15 eV with the supercell's settings. Unless it is said below, a deep level stays put while those edges move, so its depth changes by that edge's shift.", "The level (+1/0) is shallow: no deeper state of its electron was found by a search that began in PBEsol, and a hydrogen-like model with a calculated band mass of 0.17 free-electron masses binds it by roughly 0.018 eV.", "At a charge of +1, it has 5 As at 3.30 to 3.47 Å, 2 Li at 3.45 Å, 2 In at 3.63 Å and 4 K at 4.04 Å, where K had 5 As at 3.36 to 3.52 Å, 2 Li at 3.42 Å, 2 In at 3.62 Å and 4 K at 3.95 Å.", "At a charge of −1 the extra electrons spread widely from each of the search's usual starting structures that settled in PBEsol, whose conduction band lies too low. So four distorted starting structures were relaxed again at a k-point where that band lies 0.18 eV higher. None gave a settled structure with those electrons localised in the gap. A DX centre isn't ruled out.", "With the Fermi level less than 0.54 eV above the valence-band top its energy is below zero, so it would form until it had pushed the Fermi level back."], "on_the_method": {"known_error": "Twenty donors' levels were 0.15 eV from measured ones on average, but the seven deeper than 0.1 eV were 0.4 off and the worst 1.4; formation energies were 0.5 eV off for Schottky and Frenkel pairs, nearly all in halides, and a like calculation of neutral oxygen vacancies was 0.8 eV off."}}, "run_times": {"this_property": ["Our DFT code, r²SCAN single point (24 atoms, 16 k-points): 22 s on 4 vCPUs (AMD EPYC).", "Our DFT code, r²SCAN single point (24 atoms, 72 k-points): 12 s on 16 vCPUs (AMD EPYC).", "Our DFT code, r²SCAN single point with band energies (24 atoms, 16 k-points, bands at 31 k-points): 12 s on 16 vCPUs (AMD EPYC).", "Our DFT code, r²SCAN single point with band energies, 3 runs (24 atoms, 16 k-points): from 27 s (bands at 9 k-points) to 31 s (bands at 5 k-points) on 4 vCPUs (AMD EPYC), summing to 86 s.", "Our DFT code, HSE06 single point with band energies (24 atoms, 45 k-points, bands at 1 k-point): 5.1 min on 32 vCPUs (AMD EPYC).", "Our DFT code, r²SCAN single point with band energies (24 atoms, 45 k-points, bands at 4 k-points): 12 s on 16 vCPUs (AMD EPYC).", "Our DFT code, r²SCAN DFPT Γ-point phonons, permittivity and Born charges with their ground state (24 atoms, 45 k-points, further k-points of its own for the field's response): 2.9 min on 16 vCPUs (AMD EPYC).", "pydefect, finite-size charge corrections, 10 runs: 2 s each on 4 vCPUs (Intel Xeon), summing to 20 s.", "Its runs, timed or not, include those on the perfect crystal, and any on an element, but not those behind its hull of competing phases."]}}